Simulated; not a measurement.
{"formula": "Na2Mn(SO4)2·2H2O", "space_group": "P2_1/c", "property": "magnetic ground state among collinear orders", "method": {"name": "r²SCAN+U (U = 1.7 eV on Mn)", "program": "dft", "known_error": "On oxides and halides with a U in our tests, it told rightly whether a magnet has a net moment or is an antiferromagnet in 158 of 184, missed measured ordered moments by 0.3 μB on average, and gave an order to 10 of 11 that really have none. Its competing phases and elements may have used one too. Put on one zero, their energies agreed within 0.13 meV per atom in nine of ten, but about one magnetic run in fifty ended in another state."}, "notes": ["The moments are spins alone, and a site's is that within a sphere whose radius is about 0.4 of its atom's shortest bond.", "In our tests on oxides of divalent Mn or Ni, the gap in r²SCAN with a U was mostly too narrow, by up to 1.8 eV."], "caution": "Some of these results are doubtful; see the notes after them.", "values": {"magnetic_order": "antiferromagnetic", "kind_of_order_is_decided_in_this_method": true, "net_moment_μB_per_formula_unit": 0.0, "site_moments_μB": {"Mn": [4.27, -4.27]}, "list_of_orders": [{"order": "the ground state's order (spins opposed in all of the Mn–Mn pairs at 5.51 Å, none at 5.77 Å and half at 7.03 Å)", "energy_meV_per_magnetic_atom": -1.8}, {"order": "spins opposed in all of the Mn–Mn pairs at 5.51 Å, all at 5.77 Å and half at 7.03 Å", "energy_meV_per_magnetic_atom": -1.8}, {"order": "spins opposed in none of the Mn–Mn pairs at 5.51 Å, none at 5.77 Å and all at 7.03 Å", "energy_meV_per_magnetic_atom": 0.0}, {"order": "spins opposed in none of the Mn–Mn pairs at 5.51 Å, all at 5.77 Å and all at 7.03 Å", "energy_meV_per_magnetic_atom": 0.0}, {"order": "parallel spins", "energy_meV_per_magnetic_atom": 0}]}, "structure": {"cell": {"a": 5.768, "b": 12.93, "c": 5.507, "beta": 106.35}, "sites": [["Na", "4e", 0.421, 0.119, 0.7438], ["Mn", "2a", 0, 0, 0], ["H", "4e", 0.0924, 0.2071, -0.0041], ["H", "4e", 0.3195, 0.1571, 0.1842], ["S", "4e", 0.2302, 0.6177, 0.074], ["O", "4e", 0.006, 0.1685, 0.4848], ["O", "4e", 0.1906, 0.1436, 0.0269], ["O", "4e", 0.2368, 0.5421, 0.8702], ["O", "4e", 0.2776, 0.5596, 0.318], ["O", "4e", 0.4277, 0.693, 0.0912]], "relaxed_in": "r²SCAN+U (U = 1.7 eV on Mn)", "starting_structure": "a measured one from the Crystallography Open Database"}, "ground_state": {"method": "r²SCAN+U", "program": "dft", "energy_above_hull_meV_per_atom": 0}, "notes_on_the_results": {"notes": ["By their coarse meshes of k-points, the list's energies can be several meV off.", "Spins are opposed in all of the Mn–Mn pairs at 5.51 Å and in none at 5.77 Å. The spins form (001) layers 2.6 Å apart, two up and two down.", "This is the lowest state found from eight collinear starts. The list's distances and energies, per Mn, are from rougher runs with fewer k-points, on the structure relaxed from parallel spins. With the full k-points, and relaxed only where that promised a gain, this state lies 1.8 meV per Mn below parallel spins. Relaxing this order promised next to no gain, so its structure is the one to which the parallel start relaxed. The list leaves out further states, from 0.0 up."]}}